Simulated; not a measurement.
{"material": "amorphous La₀.₆Ca₀.₄O₁.₃ on GaN", "family": "amorphous insulators on GaN and silicon carbide", "design": {"channel": "GaN", "host": "La", "guest": "Ca", "share": 0.4, "nitrogen": 0}, "what": "one periodic stack of amorphous La₀.₆Ca₀.₄O₁.₃ and GaN(0001), with two interfaces", "formula": "Ca17Ga120La26H18N120O65", "method": "Quenched from the melt with the learned potential PET-MAD, and partly relaxed in r²SCAN with the channel's inner planes held. The barriers use this stack's line-up, HSE06 edges for the channel, and dielectric-dependent PBE0 edges for the vibrating glass. The channel is two mirrored halves, whose backs are capped with hydrogen and face each other across a gap.", "check_against_measurements": {"summary": "Barriers for holes were compared with 18 photoemission values from three groups, mostly of simple oxides on GaN. A change of insulator within one group's values was 0.63 eV off, against 1.03 eV for predicting no change, but among the metal oxides alone it was hardly better than predicting no change. Barriers for electrons failed the same check (1.6 eV off, no better than no change), and oxynitrides, the interface's own dipole and the other properties are unchecked.", "properties": {"barrier for holes": {"bar": "missed, with an error in a change of 0.63 eV, where 0.5 was allowed and predicting no change gives 1.03", "least_change_taken_as_resolved": "0.65 eV"}}, "failed": {"barrier for electrons": "an error in a change of 1.63 eV, against a bar of 0.50 and 1.60 for predicting no change"}}, "known_limit": "Against 12 measured cases on GaN and SiC, ten of this method's conduction edges were within about 0.8 eV, as often high as low. MgO's was about 3 eV too low, and that of an oxide of Al and Ti 1.5 eV too high. So a change in the barrier for electrons between insulators was no better than predicting none.", "caveats": ["By our own rule, a cell is partly crystallised if its cations' strongest Bragg peak is over half a perfect crystal's. Glassy ones have 0.15 to 0.4 of it, and some lie between.", "The hybrid's gaps of these glasses can miss those of real films by about 2 eV either way. Silica's is 9.9 eV against a measured 8.9 (Afanas'ev and Stesmans, 2000), and MgO's barriers on GaN are 2.3 eV for holes and 0.1 for electrons, against a measured 1.2 and 2.8 (Supardan and colleagues, 2019)."], "against_photoemission": "This very pair wasn't compared. In the check's La₂O₃ on GaN, the barrier for holes is 0.97 eV below one group's measured value. This design may miss by another amount.", "quench_ps": 13.8, "partly_crystallised": false, "strongest_bragg_peak_of_the_cations": 0.305, "barriers_ev": {"electrons": 2.041, "holes": -0.212}, "r2scan_gap_at_one_k_point_ev": 1.367, "largest_force_left_ev_angstrom": 0.097, "structure_from_learned_potential": {"lattice_angstrom": [[9.567, 5.524, 0.0], [-9.567, 5.524, 0.0], [0.0, 0.0, 49.359]], "sites_fractional": [["Ga", 0.0132, 0.5016, 0.5705], ["Ga", 0.1735, 0.8359, 0.5704], ["Ga", 0.9964, 0.0008, 0.5706], ["Ga", 0.1652, 0.331, 0.5599], ["Ga", 0.3326, 0.6681, 0.5606], ["Ga", 0.338, 0.1637, 0.5692], ["Ga", 0.4949, 0.4961, 0.5697], ["Ga", 0.6628, 0.8238, 0.5701], ["Ga", 0.5049, 0.9984, 0.5715], ["Ga", 0.6676, 0.3322, 0.5609], ["Ga", 0.8284, 0.6585, 0.5714], ["Ga", 0.8331, 0.1758, 0.5704], ["N", 0.1671, 0.6697, 0.5543], ["N", 0.3389, 0.9991, 0.5559], ["N", 0.1684, 0.1643, 0.5559], ["N", 0.3322, 0.4999, 0.554], ["N", 0.5025, 0.832, 0.5554], ["N", 0.5002, 0.3337, 0.5552], ["N", 0.6647, 0.6595, 0.556], ["N", 0.8283, 0.0008, 0.5576], ["N", 0.6654, 0.1644, 0.5547], ["N", 0.8405, 0.4984, 0.5567], ["N", 0.9984, 0.8309, 0.5584], ["N", 0.0001, 0.3334, 0.5544], ["Ga", 0.1649, 0.6676, 0.5148], ["Ga", 0.3344, 0.9992, 0.5165], ["Ga", 0.1665, 0.1632, 0.5152], ["Ga", 0.3351, 0.5006, 0.5137], ["Ga", 0.503, 0.836, 0.5153], ["Ga", 0.4983, 0.3332, 0.5151], ["Ga", 0.6672, 0.6663, 0.5164], ["Ga", 0.8327, 0.0001, 0.5171], ["Ga", 0.6662, 0.1641, 0.5151], ["Ga", 0.8361, 0.5024, 0.5157], ["Ga", 0.9998, 0.8329, 0.5173], ["Ga", 0.9972, 0.3332, 0.5148], ["N", 0.0, 0.5, 0.5029], ["N", 0.1667, 0.8333, 0.5029], ["N", 0.0, 0.0, 0.5029], ["N", 0.1667, 0.3333, 0.5029], ["N", 0.3333, 0.6667, 0.5029], ["N", 0.3333, 0.1667, 0.5029], ["N", 0.5, 0.5, 0.5029], ["N", 0.6667, 0.8333, 0.5029], ["N", 0.5, 0.0, 0.5029], ["N", 0.6667, 0.3333, 0.5029], ["N", 0.8333, 0.6667, 0.5029], ["N", 0.8333, 0.1667, 0.5029], ["Ga", 0.0, 0.5, 0.4632], ["Ga", 0.1667, 0.8333, 0.4632], ["Ga", 0.0, 0.0, 0.4632], ["Ga", 0.1667, 0.3333, 0.4632], ["Ga", 0.3333, 0.6667, 0.4632], ["Ga", 0.3333, 0.1667, 0.4632], ["Ga", 0.5, 0.5, 0.4632], ["Ga", 0.6667, 0.8333, 0.4632], ["Ga", 0.5, 0.0, 0.4632], ["Ga", 0.6667, 0.3333, 0.4632], ["Ga", 0.8333, 0.6667, 0.4632], ["Ga", 0.8333, 0.1667, 0.4632], ["N", 0.1667, 0.6667, 0.4502], ["N", 0.3333, 1.0, 0.4502], ["N", 0.1667, 0.1667, 0.4502], ["N", 0.3333, 0.5, 0.4502], ["N", 0.5, 0.8333, 0.4502], ["N", 0.5, 0.3333, 0.4502], ["N", 0.6667, 0.6667, 0.4502], ["N", 0.8333, 1.0, 0.4502], ["N", 0.6667, 0.1667, 0.4502], ["N", 0.8333, 0.5, 0.4502], ["N", 0.0, 0.8333, 0.4502], ["N", 1.0, 0.3333, 0.4502], ["Ga", 0.1667, 0.6667, 0.4106], ["Ga", 0.3333, 1.0, 0.4106], ["Ga", 0.1667, 0.1667, 0.4106], ["Ga", 0.3333, 0.5, 0.4106], ["Ga", 0.5, 0.8333, 0.4106], ["Ga", 0.5, 0.3333, 0.4106], ["Ga", 0.6667, 0.6667, 0.4106], ["Ga", 0.8333, 1.0, 0.4106], ["Ga", 0.6667, 0.1667, 0.4106], ["Ga", 0.8333, 0.5, 0.4106], ["Ga", 0.0, 0.8333, 0.4106], ["Ga", 1.0, 0.3333, 0.4106], ["N", 0.0, 0.5, 0.3976], ["N", 0.1667, 0.8333, 0.3976], ["N", 0.0, 0.0, 0.3976], ["N", 0.1667, 0.3333, 0.3976], ["N", 0.3333, 0.6667, 0.3976], ["N", 0.3333, 0.1667, 0.3976], ["N", 0.5, 0.5, 0.3976], ["N", 0.6667, 0.8333, 0.3976], ["N", 0.5, 0.0, 0.3976], ["N", 0.6667, 0.3333, 0.3976], ["N", 0.8333, 0.6667, 0.3976], ["N", 0.8333, 0.1667, 0.3976], ["Ga", 0.0, 0.5, 0.358], ["Ga", 0.1667, 0.8333, 0.358], ["Ga", 0.0, 0.0, 0.358], ["Ga", 0.1667, 0.3333, 0.358], ["Ga", 0.3333, 0.6667, 0.358], ["Ga", 0.3333, 0.1667, 0.358], ["Ga", 0.5, 0.5, 0.358], ["Ga", 0.6667, 0.8333, 0.358], ["Ga", 0.5, 0.0, 0.358], ["Ga", 0.6667, 0.3333, 0.358], ["Ga", 0.8333, 0.6667, 0.358], ["Ga", 0.8333, 0.1667, 0.358], ["N", 0.1667, 0.6667, 0.345], ["N", 0.3333, 1.0, 0.345], ["N", 0.1667, 0.1667, 0.345], ["N", 0.3333, 0.5, 0.345], ["N", 0.5, 0.8333, 0.345], ["N", 0.5, 0.3333, 0.345], ["N", 0.6667, 0.6667, 0.345], ["N", 0.8333, 1.0, 0.345], ["N", 0.6667, 0.1667, 0.345], ["N", 0.8333, 0.5, 0.345], ["N", 0.0, 0.8333, 0.345], ["N", 1.0, 0.3333, 0.345], ["H", 0.3333, 1.0, 0.3243], ["H", 0.1667, 0.1667, 0.3243], ["H", 0.3333, 0.5, 0.3243], ["H", 0.5, 0.8333, 0.3243], ["H", 0.6667, 0.6667, 0.3243], ["H", 0.6667, 0.1667, 0.3243], ["H", 0.8333, 0.5, 0.3243], ["H", 0.0, 0.8333, 0.3243], ["H", 1.0, 0.3333, 0.3243], ["Ga", 0.9951, 0.5006, 0.9991], ["Ga", 0.164, 0.8317, 0.0081], ["Ga", 0.0081, 0.9988, 0.999], ["Ga", 0.1682, 0.3332, 0.009], ["Ga", 0.3232, 0.6554, 0.9977], ["Ga", 0.3356, 0.1708, 0.0002], ["Ga", 0.5023, 0.5024, 0.0002], ["Ga", 0.6653, 0.8314, 0.0072], ["Ga", 0.4901, 0.994, 0.9965], ["Ga", 0.667, 0.3314, 0.9957], ["Ga", 0.8313, 0.6639, 0.9976], ["Ga", 0.8336, 0.1629, 0.9962], ["N", 0.1641, 0.6639, 0.0134], ["N", 0.3315, 0.0004, 0.0135], ["N", 0.1669, 0.1653, 0.0143], ["N", 0.3353, 0.5002, 0.0145], ["N", 0.4932, 0.8271, 0.0112], ["N", 0.5045, 0.3356, 0.0125], ["N", 0.6695, 0.6671, 0.0139], ["N", 0.8372, 0.9989, 0.0118], ["N", 0.6641, 0.1606, 0.0102], ["N", 0.8286, 0.4973, 0.0122], ["N", 0.9956, 0.8288, 0.0139], ["N", 0.9979, 0.3318, 0.0122], ["Ga", 0.1661, 0.6641, 0.0534], ["Ga", 0.3355, 0.0021, 0.0534], ["Ga", 0.1671, 0.1645, 0.0539], ["Ga", 0.3363, 0.5023, 0.0539], ["Ga", 0.4972, 0.8331, 0.0525], ["Ga", 0.5022, 0.3341, 0.052], ["Ga", 0.6676, 0.665, 0.0534], ["Ga", 0.8358, 0.0024, 0.0526], ["Ga", 0.6663, 0.1668, 0.0507], ["Ga", 0.8314, 0.4991, 0.0517], ["Ga", 0.9969, 0.832, 0.0535], ["Ga", 0.9969, 0.333, 0.053], ["N", 0.0, 0.5, 0.0656], ["N", 0.1667, 0.8333, 0.0656], ["N", 0.0, 0.0, 0.0656], ["N", 0.1667, 0.3333, 0.0656], ["N", 0.3333, 0.6667, 0.0656], ["N", 0.3333, 0.1667, 0.0656], ["N", 0.5, 0.5, 0.0656], ["N", 0.6667, 0.8333, 0.0656], ["N", 0.5, 0.0, 0.0656], ["N", 0.6667, 0.3333, 0.0656], ["N", 0.8333, 0.6667, 0.0656], ["N", 0.8333, 0.1667, 0.0656], ["Ga", 0.0, 0.5, 0.1052], ["Ga", 0.1667, 0.8333, 0.1052], ["Ga", 0.0, 0.0, 0.1052], ["Ga", 0.1667, 0.3333, 0.1052], ["Ga", 0.3333, 0.6667, 0.1052], ["Ga", 0.3333, 0.1667, 0.1052], ["Ga", 0.5, 0.5, 0.1052], ["Ga", 0.6667, 0.8333, 0.1052], ["Ga", 0.5, 0.0, 0.1052], ["Ga", 0.6667, 0.3333, 0.1052], ["Ga", 0.8333, 0.6667, 0.1052], ["Ga", 0.8333, 0.1667, 0.1052], ["N", 0.1667, 0.6667, 0.1182], ["N", 0.3333, 1.0, 0.1182], ["N", 0.1667, 0.1667, 0.1182], ["N", 0.3333, 0.5, 0.1182], ["N", 0.5, 0.8333, 0.1182], ["N", 0.5, 0.3333, 0.1182], ["N", 0.6667, 0.6667, 0.1182], ["N", 0.8333, 1.0, 0.1182], ["N", 0.6667, 0.1667, 0.1182], ["N", 0.8333, 0.5, 0.1182], ["N", 0.0, 0.8333, 0.1182], ["N", 1.0, 0.3333, 0.1182], ["Ga", 0.1667, 0.6667, 0.1579], ["Ga", 0.3333, 1.0, 0.1579], ["Ga", 0.1667, 0.1667, 0.1579], ["Ga", 0.3333, 0.5, 0.1579], ["Ga", 0.5, 0.8333, 0.1579], ["Ga", 0.5, 0.3333, 0.1579], ["Ga", 0.6667, 0.6667, 0.1579], ["Ga", 0.8333, 1.0, 0.1579], ["Ga", 0.6667, 0.1667, 0.1579], ["Ga", 0.8333, 0.5, 0.1579], ["Ga", 0.0, 0.8333, 0.1579], ["Ga", 1.0, 0.3333, 0.1579], ["N", 0.0, 0.5, 0.1708], ["N", 0.1667, 0.8333, 0.1708], ["N", 0.0, 0.0, 0.1708], ["N", 0.1667, 0.3333, 0.1708], ["N", 0.3333, 0.6667, 0.1708], ["N", 0.3333, 0.1667, 0.1708], ["N", 0.5, 0.5, 0.1708], ["N", 0.6667, 0.8333, 0.1708], ["N", 0.5, 0.0, 0.1708], ["N", 0.6667, 0.3333, 0.1708], ["N", 0.8333, 0.6667, 0.1708], ["N", 0.8333, 0.1667, 0.1708], ["Ga", 0.0, 0.5, 0.2105], ["Ga", 0.1667, 0.8333, 0.2105], ["Ga", 0.0, 0.0, 0.2105], ["Ga", 0.1667, 0.3333, 0.2105], ["Ga", 0.3333, 0.6667, 0.2105], ["Ga", 0.3333, 0.1667, 0.2105], ["Ga", 0.5, 0.5, 0.2105], ["Ga", 0.6667, 0.8333, 0.2105], ["Ga", 0.5, 0.0, 0.2105], ["Ga", 0.6667, 0.3333, 0.2105], ["Ga", 0.8333, 0.6667, 0.2105], ["Ga", 0.8333, 0.1667, 0.2105], ["N", 0.1667, 0.6667, 0.2234], ["N", 0.3333, 1.0, 0.2234], ["N", 0.1667, 0.1667, 0.2234], ["N", 0.3333, 0.5, 0.2234], ["N", 0.5, 0.8333, 0.2234], ["N", 0.5, 0.3333, 0.2234], ["N", 0.6667, 0.6667, 0.2234], ["N", 0.8333, 1.0, 0.2234], ["N", 0.6667, 0.1667, 0.2234], ["N", 0.8333, 0.5, 0.2234], ["N", 0.0, 0.8333, 0.2234], ["N", 1.0, 0.3333, 0.2234], ["H", 0.3333, 1.0, 0.2441], ["H", 0.1667, 0.1667, 0.2441], ["H", 0.3333, 0.5, 0.2441], ["H", 0.5, 0.8333, 0.2441], ["H", 0.6667, 0.6667, 0.2441], ["H", 0.6667, 0.1667, 0.2441], ["H", 0.8333, 0.5, 0.2441], ["H", 0.0, 0.8333, 0.2441], ["H", 1.0, 0.3333, 0.2441], ["O", 0.9822, 0.49, 0.9626], ["La", 0.7458, 0.9643, 0.8755], ["Ca", 0.5472, 0.2091, 0.8777], ["O", 0.0674, 0.6182, 0.7548], ["O", 0.856, 0.4268, 0.8], ["O", 0.0181, 0.4515, 0.9074], ["La", 0.5217, 0.1004, 0.7458], ["O", 0.6447, 0.6006, 0.7037], ["La", 0.8815, 0.8824, 0.9331], ["O", 0.9989, 0.4175, 0.7077], ["O", 0.7174, 0.4113, 0.6668], ["O", 0.9738, 0.0653, 0.8985], ["O", 0.6765, 0.0124, 0.6682], ["La", 0.4754, 0.8629, 0.6922], ["O", 0.5993, 0.554, 0.8255], ["O", 0.4626, 0.0646, 0.8409], ["O", 0.6489, 0.7904, 0.6069], ["La", 0.1223, 0.6673, 0.7023], ["O", 0.298, 0.4173, 0.9188], ["O", 0.3406, 0.4523, 0.8607], ["O", 0.8347, 0.6774, 0.9611], ["O", 0.8101, 0.7805, 0.8596], ["O", 0.8514, 0.1546, 0.9596], ["La", 0.5204, 0.3645, 0.6984], ["Ca", 0.2443, 0.9885, 0.9401], ["O", 0.304, 0.867, 0.6658], ["O", 0.5349, 0.8339, 0.7367], ["O", 0.658, 0.3473, 0.7454], ["O", 0.2855, 0.6159, 0.6807], ["O", 0.3757, 0.3819, 0.6632], ["La", 0.5843, 0.6569, 0.7457], ["O", 0.3394, 0.1811, 0.9641], ["La", 0.2042, 0.2193, 0.8809], ["Ca", 0.5688, 0.9575, 0.8145], ["La", 0.0749, 0.6374, 0.8111], ["O", 0.6667, 0.329, 0.9581], ["O", 0.351, 0.1543, 0.9043], ["La", 0.7745, 0.0144, 0.6282], ["O", 0.8387, 0.2232, 0.606], ["Ca", 0.649, 0.122, 0.9397], ["La", 0.7834, 0.2388, 0.6855], ["O", 0.7965, 0.0427, 0.8324], ["O", 0.0641, 0.5194, 0.6055], ["O", 0.1728, 0.0544, 0.8496], ["La", 0.2305, 0.2797, 0.7598], ["O", 0.1191, 0.4661, 0.8282], ["La", 0.1947, 0.377, 0.6926], ["La", 0.8971, 0.3699, 0.7525], ["La", 0.2709, 0.0125, 0.8131], ["O", 0.6465, 0.7596, 0.9101], ["O", 0.3469, 0.5253, 0.7745], ["La", 0.3972, 0.5895, 0.8192], ["La", 0.8826, 0.5483, 0.9284], ["O", 0.5998, 0.0548, 0.8952], ["O", 0.9992, 0.024, 0.6076], ["Ca", 0.0363, 0.8439, 0.8704], ["O", 0.803, 0.6169, 0.6083], ["O", 0.5088, 0.7824, 0.8534], ["O", 0.3726, 0.4179, 0.7258], ["O", 0.7433, 0.6226, 0.7739], ["Ca", 0.96, 0.7677, 0.7543], ["O", 0.0288, 0.8289, 0.8001], ["O", 0.9896, 0.2337, 0.7714], ["O", 0.1987, 0.8367, 0.607], ["O", 0.1522, 0.1423, 0.717], ["O", 0.4506, 0.9717, 0.9605], ["Ca", 0.7621, 0.0112, 0.7606], ["O", 0.2714, 0.5957, 0.9635], ["Ca", 0.8343, 0.6387, 0.6833], ["La", 0.4797, 0.3548, 0.936], ["O", 0.8183, 0.8051, 0.6573], ["Ca", 0.2527, 0.0038, 0.696], ["Ca", 0.1647, 0.5275, 0.8714], ["O", 0.5033, 0.1369, 0.6988], ["La", 0.5917, 0.59, 0.8738], ["O", 0.0182, 0.813, 0.7062], ["Ca", 0.4459, 0.6428, 0.9363], ["La", 0.9365, 0.9819, 0.6997], ["La", 0.0881, 0.3741, 0.9418], ["Ca", 0.318, 0.7256, 0.7597], ["O", 0.6574, 0.1234, 0.7821], ["O", 0.7513, 0.1482, 0.7265], ["O", 0.612, 0.7976, 0.7919], ["La", 0.2154, 0.2332, 0.6311], ["O", 0.6527, 0.4365, 0.898], ["O", 0.5131, 0.5367, 0.9644], ["O", 0.3717, 0.1963, 0.7802], ["O", 0.1574, 0.7289, 0.8582], ["La", 0.7903, 0.7886, 0.8123], ["Ca", 0.3914, 0.8836, 0.8686], ["La", 0.0178, 0.8422, 0.633], ["O", 0.18, 0.0448, 0.6552], ["O", 0.0095, 0.6384, 0.6562], ["Ca", 0.2109, 0.6746, 0.6367], ["O", 0.3168, 0.8098, 0.8007], ["O", 0.3415, 0.1643, 0.6056], ["La", 0.6401, 0.4031, 0.7911], ["O", 0.9989, 0.1988, 0.6677], ["O", 0.8411, 0.8831, 0.7406], ["O", 0.5401, 0.9963, 0.607], ["O", 0.053, 0.9925, 0.9641], ["Ca", 0.9195, 0.2595, 0.8134], ["La", 0.6062, 0.6045, 0.6353], ["Ca", 0.8639, 0.457, 0.628], ["O", 0.3105, 0.8687, 0.7255], ["O", 0.0233, 0.8022, 0.9155], ["O", 0.4423, 0.4701, 0.6049], ["Ca", 0.3843, 0.0227, 0.6314]]}, "structure_after_r2scan": {"lattice_angstrom": [[9.567, 5.524, 0.0], [-9.567, 5.524, 0.0], [0.0, 0.0, 49.359]], "sites_fractional": [["Ga", 0.0122, 0.5037, 0.5714], ["Ga", 0.1725, 0.8391, 0.5708], ["Ga", 0.9973, 0.0049, 0.5706], ["Ga", 0.1661, 0.3338, 0.5605], ["Ga", 0.3329, 0.6698, 0.5621], ["Ga", 0.3384, 0.1673, 0.5695], ["Ga", 0.4969, 0.5001, 0.5697], ["Ga", 0.6645, 0.8292, 0.5709], ["Ga", 0.503, 0.0007, 0.5716], ["Ga", 0.6685, 0.3338, 0.562], ["Ga", 0.8307, 0.6652, 0.5711], ["Ga", 0.8324, 0.1769, 0.5703], ["N", 0.1677, 0.672, 0.5548], ["N", 0.3377, 0.0019, 0.5558], ["N", 0.1691, 0.1674, 0.5554], ["N", 0.3328, 0.5023, 0.5539], ["N", 0.5022, 0.8338, 0.5556], ["N", 0.5021, 0.3372, 0.5552], ["N", 0.6656, 0.6643, 0.556], ["N", 0.8295, 0.0039, 0.5571], ["N", 0.6649, 0.1662, 0.5545], ["N", 0.8404, 0.5014, 0.5568], ["N", 0.9996, 0.8355, 0.5578], ["N", 0.0012, 0.3367, 0.5547], ["Ga", 0.1652, 0.668, 0.5156], ["Ga", 0.3343, 0.9995, 0.5168], ["Ga", 0.1666, 0.1638, 0.5155], ["Ga", 0.3351, 0.5011, 0.5142], ["Ga", 0.5028, 0.8359, 0.5159], ["Ga", 0.4988, 0.3336, 0.5156], ["Ga", 0.6673, 0.6671, 0.5168], ["Ga", 0.8326, 0.0004, 0.5174], ["Ga", 0.6659, 0.1645, 0.5155], ["Ga", 0.8361, 0.5025, 0.5163], ["Ga", 1.0, 0.8336, 0.5176], ["Ga", 0.9974, 0.3336, 0.5153], ["N", 0.0, 0.5, 0.5029], ["N", 0.1667, 0.8333, 0.5029], ["N", 0.0, 0.0, 0.5029], ["N", 0.1667, 0.3333, 0.5029], ["N", 0.3333, 0.6667, 0.5029], ["N", 0.3333, 0.1667, 0.5029], ["N", 0.5, 0.5, 0.5029], ["N", 0.6667, 0.8333, 0.5029], ["N", 0.5, 0.0, 0.5029], ["N", 0.6667, 0.3333, 0.5029], ["N", 0.8333, 0.6667, 0.5029], ["N", 0.8333, 0.1667, 0.5029], ["Ga", 0.0, 0.5, 0.4632], ["Ga", 0.1667, 0.8333, 0.4632], ["Ga", 0.0, 0.0, 0.4632], ["Ga", 0.1667, 0.3333, 0.4632], ["Ga", 0.3333, 0.6667, 0.4632], ["Ga", 0.3333, 0.1667, 0.4632], ["Ga", 0.5, 0.5, 0.4632], ["Ga", 0.6667, 0.8333, 0.4632], ["Ga", 0.5, 0.0, 0.4632], ["Ga", 0.6667, 0.3333, 0.4632], ["Ga", 0.8333, 0.6667, 0.4632], ["Ga", 0.8333, 0.1667, 0.4632], ["N", 0.1667, 0.6667, 0.4502], ["N", 0.3333, 1.0, 0.4502], ["N", 0.1667, 0.1667, 0.4502], ["N", 0.3333, 0.5, 0.4502], ["N", 0.5, 0.8333, 0.4502], ["N", 0.5, 0.3333, 0.4502], ["N", 0.6667, 0.6667, 0.4502], ["N", 0.8333, 1.0, 0.4502], ["N", 0.6667, 0.1667, 0.4502], ["N", 0.8333, 0.5, 0.4502], ["N", 0.0, 0.8333, 0.4502], ["N", 1.0, 0.3333, 0.4502], ["Ga", 0.1667, 0.6667, 0.4106], ["Ga", 0.3333, 1.0, 0.4106], ["Ga", 0.1667, 0.1667, 0.4106], ["Ga", 0.3333, 0.5, 0.4106], ["Ga", 0.5, 0.8333, 0.4106], ["Ga", 0.5, 0.3333, 0.4106], ["Ga", 0.6667, 0.6667, 0.4106], ["Ga", 0.8333, 1.0, 0.4106], ["Ga", 0.6667, 0.1667, 0.4106], ["Ga", 0.8333, 0.5, 0.4106], ["Ga", 0.0, 0.8333, 0.4106], ["Ga", 1.0, 0.3333, 0.4106], ["N", 0.0, 0.5, 0.3976], ["N", 0.1667, 0.8333, 0.3976], ["N", 0.0, 0.0, 0.3976], ["N", 0.1667, 0.3333, 0.3976], ["N", 0.3333, 0.6667, 0.3976], ["N", 0.3333, 0.1667, 0.3976], ["N", 0.5, 0.5, 0.3976], ["N", 0.6667, 0.8333, 0.3976], ["N", 0.5, 0.0, 0.3976], ["N", 0.6667, 0.3333, 0.3976], ["N", 0.8333, 0.6667, 0.3976], ["N", 0.8333, 0.1667, 0.3976], ["Ga", 0.0, 0.5, 0.358], ["Ga", 0.1667, 0.8333, 0.358], ["Ga", 0.0, 0.0, 0.358], ["Ga", 0.1667, 0.3333, 0.358], ["Ga", 0.3333, 0.6667, 0.358], ["Ga", 0.3333, 0.1667, 0.358], ["Ga", 0.5, 0.5, 0.358], ["Ga", 0.6667, 0.8333, 0.358], ["Ga", 0.5, 0.0, 0.358], ["Ga", 0.6667, 0.3333, 0.358], ["Ga", 0.8333, 0.6667, 0.358], ["Ga", 0.8333, 0.1667, 0.358], ["N", 0.1667, 0.6667, 0.345], ["N", 0.3333, 1.0, 0.345], ["N", 0.1667, 0.1667, 0.345], ["N", 0.3333, 0.5, 0.345], ["N", 0.5, 0.8333, 0.345], ["N", 0.5, 0.3333, 0.345], ["N", 0.6667, 0.6667, 0.345], ["N", 0.8333, 1.0, 0.345], ["N", 0.6667, 0.1667, 0.345], ["N", 0.8333, 0.5, 0.345], ["N", 0.0, 0.8333, 0.345], ["N", 1.0, 0.3333, 0.345], ["H", 0.3333, 1.0, 0.3243], ["H", 0.1667, 0.1667, 0.3243], ["H", 0.3333, 0.5, 0.3243], ["H", 0.5, 0.8333, 0.3243], ["H", 0.6667, 0.6667, 0.3243], ["H", 0.6667, 0.1667, 0.3243], ["H", 0.8333, 0.5, 0.3243], ["H", 0.0, 0.8333, 0.3243], ["H", 1.0, 0.3333, 0.3243], ["Ga", 0.995, 0.5008, 0.9976], ["Ga", 0.1652, 0.8331, 0.0072], ["Ga", 0.0064, 0.001, 0.9984], ["Ga", 0.1694, 0.3367, 0.007], ["Ga", 0.3208, 0.653, 0.9981], ["Ga", 0.3357, 0.1705, 0.9999], ["Ga", 0.5024, 0.5046, 0.0001], ["Ga", 0.6643, 0.8303, 0.0065], ["Ga", 0.4905, 0.992, 0.9967], ["Ga", 0.6665, 0.3331, 0.9956], ["Ga", 0.8319, 0.6661, 0.9972], ["Ga", 0.8309, 0.1626, 0.9964], ["N", 0.1622, 0.6642, 0.0132], ["N", 0.3326, 0.0009, 0.0135], ["N", 0.167, 0.1677, 0.0138], ["N", 0.3359, 0.5004, 0.0151], ["N", 0.4923, 0.825, 0.0118], ["N", 0.5038, 0.3367, 0.0124], ["N", 0.6704, 0.6677, 0.0141], ["N", 0.8354, 0.999, 0.012], ["N", 0.6629, 0.1617, 0.0105], ["N", 0.8294, 0.4991, 0.0119], ["N", 0.9974, 0.832, 0.0134], ["N", 0.9975, 0.3324, 0.0119], ["Ga", 0.1656, 0.6642, 0.0529], ["Ga", 0.3354, 0.002, 0.053], ["Ga", 0.1672, 0.1655, 0.0531], ["Ga", 0.3357, 0.5015, 0.0537], ["Ga", 0.4971, 0.8327, 0.0522], ["Ga", 0.5021, 0.3344, 0.0516], ["Ga", 0.6676, 0.6651, 0.0532], ["Ga", 0.8354, 0.0022, 0.0523], ["Ga", 0.666, 0.167, 0.0505], ["Ga", 0.8315, 0.4994, 0.0511], ["Ga", 0.9971, 0.8323, 0.0528], ["Ga", 0.9974, 0.3332, 0.0523], ["N", 0.0, 0.5, 0.0656], ["N", 0.1667, 0.8333, 0.0656], ["N", 0.0, 0.0, 0.0656], ["N", 0.1667, 0.3333, 0.0656], ["N", 0.3333, 0.6667, 0.0656], ["N", 0.3333, 0.1667, 0.0656], ["N", 0.5, 0.5, 0.0656], ["N", 0.6667, 0.8333, 0.0656], ["N", 0.5, 0.0, 0.0656], ["N", 0.6667, 0.3333, 0.0656], ["N", 0.8333, 0.6667, 0.0656], ["N", 0.8333, 0.1667, 0.0656], ["Ga", 0.0, 0.5, 0.1052], ["Ga", 0.1667, 0.8333, 0.1052], ["Ga", 0.0, 0.0, 0.1052], ["Ga", 0.1667, 0.3333, 0.1052], ["Ga", 0.3333, 0.6667, 0.1052], ["Ga", 0.3333, 0.1667, 0.1052], ["Ga", 0.5, 0.5, 0.1052], ["Ga", 0.6667, 0.8333, 0.1052], ["Ga", 0.5, 0.0, 0.1052], ["Ga", 0.6667, 0.3333, 0.1052], ["Ga", 0.8333, 0.6667, 0.1052], ["Ga", 0.8333, 0.1667, 0.1052], ["N", 0.1667, 0.6667, 0.1182], ["N", 0.3333, 1.0, 0.1182], ["N", 0.1667, 0.1667, 0.1182], ["N", 0.3333, 0.5, 0.1182], ["N", 0.5, 0.8333, 0.1182], ["N", 0.5, 0.3333, 0.1182], ["N", 0.6667, 0.6667, 0.1182], ["N", 0.8333, 1.0, 0.1182], ["N", 0.6667, 0.1667, 0.1182], ["N", 0.8333, 0.5, 0.1182], ["N", 0.0, 0.8333, 0.1182], ["N", 1.0, 0.3333, 0.1182], ["Ga", 0.1667, 0.6667, 0.1579], ["Ga", 0.3333, 1.0, 0.1579], ["Ga", 0.1667, 0.1667, 0.1579], ["Ga", 0.3333, 0.5, 0.1579], ["Ga", 0.5, 0.8333, 0.1579], ["Ga", 0.5, 0.3333, 0.1579], ["Ga", 0.6667, 0.6667, 0.1579], ["Ga", 0.8333, 1.0, 0.1579], ["Ga", 0.6667, 0.1667, 0.1579], ["Ga", 0.8333, 0.5, 0.1579], ["Ga", 0.0, 0.8333, 0.1579], ["Ga", 1.0, 0.3333, 0.1579], ["N", 0.0, 0.5, 0.1708], ["N", 0.1667, 0.8333, 0.1708], ["N", 0.0, 0.0, 0.1708], ["N", 0.1667, 0.3333, 0.1708], ["N", 0.3333, 0.6667, 0.1708], ["N", 0.3333, 0.1667, 0.1708], ["N", 0.5, 0.5, 0.1708], ["N", 0.6667, 0.8333, 0.1708], ["N", 0.5, 0.0, 0.1708], ["N", 0.6667, 0.3333, 0.1708], ["N", 0.8333, 0.6667, 0.1708], ["N", 0.8333, 0.1667, 0.1708], ["Ga", 0.0, 0.5, 0.2105], ["Ga", 0.1667, 0.8333, 0.2105], ["Ga", 0.0, 0.0, 0.2105], ["Ga", 0.1667, 0.3333, 0.2105], ["Ga", 0.3333, 0.6667, 0.2105], ["Ga", 0.3333, 0.1667, 0.2105], ["Ga", 0.5, 0.5, 0.2105], ["Ga", 0.6667, 0.8333, 0.2105], ["Ga", 0.5, 0.0, 0.2105], ["Ga", 0.6667, 0.3333, 0.2105], ["Ga", 0.8333, 0.6667, 0.2105], ["Ga", 0.8333, 0.1667, 0.2105], ["N", 0.1667, 0.6667, 0.2234], ["N", 0.3333, 1.0, 0.2234], ["N", 0.1667, 0.1667, 0.2234], ["N", 0.3333, 0.5, 0.2234], ["N", 0.5, 0.8333, 0.2234], ["N", 0.5, 0.3333, 0.2234], ["N", 0.6667, 0.6667, 0.2234], ["N", 0.8333, 1.0, 0.2234], ["N", 0.6667, 0.1667, 0.2234], ["N", 0.8333, 0.5, 0.2234], ["N", 0.0, 0.8333, 0.2234], ["N", 1.0, 0.3333, 0.2234], ["H", 0.3333, 1.0, 0.2441], ["H", 0.1667, 0.1667, 0.2441], ["H", 0.3333, 0.5, 0.2441], ["H", 0.5, 0.8333, 0.2441], ["H", 0.6667, 0.6667, 0.2441], ["H", 0.6667, 0.1667, 0.2441], ["H", 0.8333, 0.5, 0.2441], ["H", 0.0, 0.8333, 0.2441], ["H", 1.0, 0.3333, 0.2441], ["O", 0.9712, 0.4881, 0.9616], ["La", 0.7503, 0.9984, 0.8746], ["Ca", 0.547, 0.2311, 0.8777], ["O", 0.0674, 0.645, 0.7549], ["O", 0.8531, 0.453, 0.7998], ["O", 0.0054, 0.4577, 0.9056], ["La", 0.5117, 0.1371, 0.7468], ["O", 0.6355, 0.6276, 0.7031], ["La", 0.8695, 0.8936, 0.9313], ["O", 0.9728, 0.4378, 0.7056], ["O", 0.6877, 0.4556, 0.6608], ["O", 0.978, 0.1082, 0.9021], ["O", 0.6649, 0.0386, 0.6673], ["La", 0.4692, 0.8825, 0.6928], ["O", 0.5975, 0.5813, 0.8263], ["O", 0.4649, 0.0916, 0.8412], ["O", 0.6573, 0.8066, 0.6074], ["La", 0.1147, 0.6902, 0.7031], ["O", 0.2886, 0.4124, 0.921], ["O", 0.3394, 0.4919, 0.8631], ["O", 0.8339, 0.6874, 0.961], ["O", 0.8112, 0.8137, 0.8617], ["O", 0.8408, 0.1512, 0.9598], ["La", 0.499, 0.3946, 0.6974], ["Ca", 0.2214, 0.9991, 0.9366], ["O", 0.2922, 0.8849, 0.6661], ["O", 0.5312, 0.85, 0.7359], ["O", 0.6533, 0.3812, 0.7444], ["O", 0.2725, 0.6365, 0.6814], ["O", 0.3592, 0.4107, 0.6625], ["La", 0.581, 0.6779, 0.7465], ["O", 0.3395, 0.1751, 0.9639], ["La", 0.2046, 0.2461, 0.8811], ["Ca", 0.5728, 0.9901, 0.8142], ["La", 0.0733, 0.6634, 0.8088], ["O", 0.66, 0.3294, 0.9584], ["O", 0.3473, 0.1693, 0.9039], ["La", 0.7833, 0.0291, 0.6306], ["O", 0.8347, 0.2277, 0.6051], ["Ca", 0.6394, 0.1223, 0.9397], ["La", 0.7475, 0.2581, 0.6859], ["O", 0.802, 0.0776, 0.8323], ["O", 0.0636, 0.5285, 0.6064], ["O", 0.1719, 0.0795, 0.8501], ["La", 0.2265, 0.3108, 0.7598], ["O", 0.1196, 0.4933, 0.8266], ["La", 0.1749, 0.3963, 0.6917], ["La", 0.8864, 0.3935, 0.7517], ["La", 0.2735, 0.0399, 0.8133], ["O", 0.6351, 0.7761, 0.9122], ["O", 0.355, 0.553, 0.7756], ["La", 0.3956, 0.6213, 0.8197], ["La", 0.8757, 0.5576, 0.9274], ["O", 0.5988, 0.0768, 0.8949], ["O", 0.0027, 0.0361, 0.6069], ["Ca", 0.0374, 0.8637, 0.8689], ["O", 0.8103, 0.6334, 0.6077], ["O", 0.5242, 0.8202, 0.8523], ["O", 0.3572, 0.4515, 0.7247], ["O", 0.7487, 0.6549, 0.7753], ["Ca", 0.9602, 0.8004, 0.7551], ["O", 0.0309, 0.8576, 0.8012], ["O", 0.992, 0.2687, 0.7696], ["O", 0.1939, 0.8464, 0.6073], ["O", 0.1534, 0.1718, 0.7167], ["O", 0.4541, 0.957, 0.9611], ["Ca", 0.7468, 0.0293, 0.7588], ["O", 0.2539, 0.5732, 0.9657], ["Ca", 0.826, 0.6628, 0.6846], ["La", 0.4746, 0.3603, 0.9363], ["O", 0.8225, 0.8338, 0.6577], ["Ca", 0.2524, 0.0297, 0.6961], ["Ca", 0.1531, 0.5496, 0.8698], ["O", 0.5012, 0.1724, 0.6974], ["La", 0.5921, 0.619, 0.8746], ["O", 0.0169, 0.8417, 0.7056], ["Ca", 0.4286, 0.642, 0.9369], ["La", 0.9362, 0.0081, 0.6998], ["La", 0.0635, 0.3597, 0.9387], ["Ca", 0.3205, 0.7549, 0.7593], ["O", 0.6551, 0.154, 0.7812], ["O", 0.7336, 0.1674, 0.7256], ["O", 0.618, 0.8341, 0.7909], ["La", 0.2118, 0.2502, 0.6306], ["O", 0.6494, 0.4565, 0.8991], ["O", 0.5113, 0.5459, 0.9648], ["O", 0.375, 0.2238, 0.7796], ["O", 0.163, 0.7554, 0.8576], ["La", 0.7879, 0.8173, 0.8129], ["Ca", 0.3956, 0.9079, 0.8686], ["La", 0.0243, 0.8626, 0.6354], ["O", 0.1902, 0.072, 0.6549], ["O", 0.0003, 0.6523, 0.6571], ["Ca", 0.2061, 0.6892, 0.6382], ["O", 0.3196, 0.8399, 0.8002], ["O", 0.3454, 0.1791, 0.6054], ["La", 0.6371, 0.4335, 0.7922], ["O", 0.0006, 0.2075, 0.6643], ["O", 0.8423, 0.9112, 0.7408], ["O", 0.53, 0.0004, 0.607], ["O", 0.0424, 0.0028, 0.963], ["Ca", 0.9213, 0.2894, 0.8121], ["La", 0.6092, 0.6101, 0.6357], ["Ca", 0.8618, 0.4808, 0.6288], ["O", 0.3114, 0.8989, 0.7257], ["O", 0.0147, 0.816, 0.9141], ["O", 0.4438, 0.4842, 0.6046], ["Ca", 0.3864, 0.0403, 0.632]]}, "definitions": "The barrier for holes is the channel's valence edge less the insulator's, and that for electrons is the insulator's conduction edge less the channel's. By our own rule, the glass's valence edge passes over one filled level for every 20 anions, which in oxides usually puts it 0.2 to 0.7 eV under the highest, and with nitrogen can put it further. Its conduction edge passes over up to as many empty levels that are spread over fewer than ten atoms.", "run_times": ["r²SCAN and HSE06 on the channel's crystal (4 atoms): 11 s on 16 vCPUs (Intel Xeon).", "melt, quench and vibrations of the glass with PET-MAD, 6 runs (99 atoms): 762 to 4,415 s each on 4 vCPUs (AMD EPYC, Intel Xeon).", "r²SCAN relaxation of the glass in the DFT code, 6 runs (99 atoms): 246 to 858 s each on 16 vCPUs (AMD EPYC, Intel Xeon).", "levels of the glass in the DFT code, once with HSE06 and twice with dielectric-dependent PBE0, 6 runs (99 atoms): 327 to 1,084 s each on 16 vCPUs (AMD EPYC, Intel Xeon).", "melt and quench of the insulator on the channel with PET-MAD, 10 runs (276 atoms): 715 to 1,442 s each on 16 vCPUs (AMD EPYC, Intel Xeon).", "r²SCAN relaxation of the stack in the DFT code, 10 runs (366 atoms): 566 to 914 s each on 16 vCPUs (AMD EPYC, Intel Xeon)."]}